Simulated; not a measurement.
{"formula": "Sc2InAl", "space_group": "P4/mmm", "property": "optical response and colour of a metal", "method": {"name": "r²SCAN", "program": "dft", "known_error": "In our tests on 21 metals, its reflectance near 633 nm missed the measured one by 4 percentage points in the median, but by 19 to 28 in copper, TiN and AuAl₂, and in an earlier test by 38 in VN."}, "notes": ["The spectrum is that of independent particles, without local fields or spin–orbit coupling. The free electrons' damping isn't calculated, but taken as 0.1 eV. The transitions between bands are smeared by 0.1 eV, and their lifetimes, which would smooth peaks and dips, are left out.", "A reflectance is a flat surface's at normal incidence, and the colour is that of its mirror reflection in daylight. They and ε are means over polarisations. The film is free-standing and has that mean ε, and the sunlight is AM1.5G. The sphere is far smaller than the wavelength, and a value for a range is a mean over photon energy.", "These are the figures of the magnetic order that is given, and can change much with that order. The plasma energy and colour can be far off if the moments are false.", "The lowest plasmon is taken as the first energy at which ε₁ rises through zero with an ε₂ under 2, or under 5 if that zero is sharp. The strongest peak of energy loss can lie far higher. Over 8 eV ε₁ often grazes zero, so the plasmon can be many eV wide, and another zero could have counted. Its energy hasn't been tested against measurement.", "The remaining notes are on the crystal's structure and ground state.", "r²SCAN can give a metal moments that are too large, or that the real one lacks, and can choose the wrong order."], "structure": {"cell": {"a": 3.121, "c": 8.545}, "sites": [["Sc", "2g", 0, 0, 0.2632], ["In", "1c", 0.5, 0.5, 0], ["Al", "1d", 0.5, 0.5, 0.5]], "relaxed_in": "r²SCAN", "starting_structure": "a calculated one from the Alexandria database"}, "values": {"unscreened_plasma_energy_of_free_electrons_eV": 3.65, "least_unscreened_plasma_energy_over_polarisations_eV": 3.56, "polarisation_of_plasmon_and_onset": "none, as they are those of the mean ε", "lowest_plasmon_eV": 13.44, "interband_onset_eV": null, "reflectance_percent": {"450 nm": 49, "550 nm": 47, "633 nm": 50, "650 nm": 50}, "permittivity_at_633_nm": {"ε1": 1.4, "ε2": 17}, "interband_ε2": {"0.5 eV": 46, "0.75 eV": 40, "1 eV": 26, "1.25 eV": 17, "1.5 eV": 18, "2 eV": 17, "3 eV": 14, "5 eV": 9.9}, "colour_CIELAB": {"L*": 75, "a*": 1, "b*": -1, "C*": 2}, "sunlight_absorbed_by_an_opaque_piece_percent": 46, "daylight_through_a_10_nm_film_percent": 28, "width_of_hyperbolic_range_eV": 0.0, "absorption_of_a_small_sphere_in_water_um2_per_um3": {"400 to 700 nm": 16, "700 to 1350 nm": 6.8}, "mean_interband_ε2_from_800_to_2500_nm": 28}, "ground_state": {"method": "r²SCAN", "program": "dft", "energy_above_hull_meV_per_atom": 9, "magnetic_order": "antiferromagnetic"}, "notes_on_the_results": {"notes": ["The free electrons' plasma energy is 3.65 eV (3.7 across c and 3.6 along c). The mean ε₁ first rises through zero at 1.34 eV, but with an ε₂ of 16 that is too damped to count as a plasmon. The lowest zero that is sharp, or has little loss, is the plasmon at 13.44 eV.", "Up to 8 eV, the mean ε₂ of the transitions between bands has a local peak of 12 at 4.5 eV. It is already over 1 at 0.3 eV, the lowest energy that is looked at, so no onset is given. A clear window, in which it stays under 1 just above the plasmon, is looked for only where the plasmon lies under 5 eV.", "At 633 nm, by axis, ε is 2.4 + 17i across c and −0.51 + 17i along c. Depending on the polarisation, it reflects 49% across c and 52% along c, a contrast of 3 points.", "The absorption of a small sphere of it in water has no strong, clear peak between 0.5 and 5 eV, but rises to 49 μm² per μm³ by 5 eV. The sphere's plasmon needs ε₁ near −3.5 and a small ε₂.", "From 4.40 eV to 5.61 eV, ε₁ is negative for one polarisation and positive for another, and that is the widest of several such stretches. But to count as hyperbolic it has to be larger in size than ε₂ in both, and no such range is 0.05 eV wide. Within that stretch it comes nearest at 4.88 eV, where ε is −3.4 + 11i across c and 2.3 + 8.5i along c."]}, "run_times": {"this_property": ["r²SCAN single point with independent-particle optics (4 atoms, 2,700 k-points, 1,350-point k-mesh for the optics, 55 bands, k·p interpolation between the k-points, spin-polarised): 1.7 min on 4 vCPUs (AMD EPYC)."]}}